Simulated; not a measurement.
{"formula": "V2MoS6", "space_group": "C2/m", "property": "magnetic ordering temperature, exchange couplings and magnons", "method": {"name": "r²SCAN linear response, with a classical Monte Carlo", "program": "The DFT code and UppASD 6.0.2"}, "notes": ["The spins are turned slightly, with all the electrons free to relax, and the energy is mapped on E = −Σ J e·e over pairs of unit vectors, so a positive J favours parallel spins.", "The Curie–Weiss temperature is much rougher than an ordering temperature, and can have the wrong sign where couplings compete.", "A coupling's neighbours are the number of such pairs that an atom of its first site has, on average.", "The remaining notes are on the crystal's structure and ground state.", "Without a U, r²SCAN+rVV10 can turn an insulating sulfide or selenide with moments into a metal, as r²SCAN did GaV₄S₈ in our tests, though most such metals had no gap in HSE06 either.", "r²SCAN+rVV10 can give a metal moments that are too large, or that the real one lacks, and can choose the wrong order."], "caution": "Some of these results are doubtful; see the notes after them.", "values": {"neel_temperature_K": 125, "mean_field_temperature_K": 197, "curie_weiss_temperature_K": 34, "model_keeps_the_order": true, "magnon_bandwidth_meV": 313, "fastest_magnon_speed_km_per_s": 91, "slowest_magnon_speed_km_per_s": 24, "mean_spins_with_what_they_induce_μB": {"V": 0.44}, "chief_couplings": [{"pair": "V–V", "distance_Å": 3.19, "neighbours": 2, "spins": "parallel", "J_meV": 9.2}, {"pair": "V–V", "distance_Å": 3.6, "neighbours": 2, "spins": "parallel", "J_meV": 0.46}, {"pair": "V–V", "distance_Å": 5.15, "neighbours": 1, "spins": "opposed", "J_meV": -8.7}, {"pair": "V–V", "distance_Å": 5.77, "neighbours": 2, "spins": "parallel", "J_meV": 1.0}, {"pair": "V–V", "distance_Å": 6.06, "neighbours": 2, "spins": "opposed", "J_meV": -9.3}, {"pair": "V–V", "distance_Å": 7.76, "neighbours": 4, "spins": "opposed", "J_meV": -0.25}, {"pair": "V–V", "distance_Å": 7.76, "neighbours": 4, "spins": "parallel", "J_meV": -0.08}, {"pair": "V–V", "distance_Å": 8.2, "neighbours": 2, "spins": "opposed", "J_meV": 3.2}, {"pair": "V–V", "distance_Å": 8.6, "neighbours": 2, "spins": "parallel", "J_meV": 1.5}]}, "structure": {"cell": {"a": 15.209, "b": 3.187, "c": 7.07, "beta": 110.52}, "sites": [["V", "4i", 0.346, 0, 0.6932], ["Mo", "2a", 0, 0, 0], ["S", "4i", 0.1689, 0, 0.0823], ["S", "4i", 0.1733, 0, 0.5653], ["S", "4i", 0.502, 0, 0.7438]], "relaxed_in": "r²SCAN+rVV10", "starting_structure": "a calculated one from the Alexandria database"}, "ground_state": {"method": "r²SCAN+rVV10", "program": "dft", "energy_above_hull_meV_per_atom": 112, "magnetic_order": "antiferromagnetic"}, "notes_on_the_results": {"notes": ["The state that began with all its spins parallel has moments of quite other sizes, and lies 10 meV per spin above this order in r²SCAN+rVV10, which is far less than in the model. So its spins don't follow the model, and none of these values can be relied on.", "In this calculation it is a metal.", "All of one atom's couplings add up to: V +50.8 meV. In such a sum each counts as positive where it favours this order. The model fades them out between 12 and 24 Å, and each sum is of the faded ones, though the chief couplings are given whole. In the model, parallel spins lie 21 meV per spin above this order, with the structure held.", "In the model this order is stable against every small turn, so no spiral, canting or other order lies lower.", "Moments this small change their size as they turn, which the model leaves out, so the temperatures may be wrong by a factor of two or more.", "The magnons are from linear spin-wave theory without anisotropy. The higher magnons would be broadened by the electrons' spin flips. The model holds these small moments at a fixed size, so its magnons may be far off.", "The response is on a k-mesh of 324 points, with a smearing of 0.1 eV.", "A metal's distant couplings converge slowly. In our test on 142 metals of up to 16 atoms, by the force theorem, a k-mesh 1.5 times as fine, with the couplings faded out by 36 Å, changed the mean-field temperature by a median 1%. It changed those stiffnesses and magnon speeds that we would give as values by a median 3%, and one in ten by over 14%, and it reversed the order's stability against small turns in 9 of the metals."]}, "run_times": {"this_property": ["r²SCAN single point (18 atoms, 54 k-points, spin-polarised, light settings): 7 s on 16 vCPUs (Intel Xeon).", "r²SCAN single point with exchange couplings (18 atoms, 324 k-points, spin-polarised): 5.1 min on 16 vCPUs (Intel Xeon).", "UppASD, classical Heisenberg Monte Carlo temperature scan with the model's ground state and spin waves (4 spins and 1,412 couplings per cell, supercells of some thousands of spins): 6.2 min on 2 vCPUs (Intel Xeon).", "Together these used 96 vCPU-minutes."]}}